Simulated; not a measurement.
{"formula": "CsNdS2", "space_group": "R-3m", "property": "Bader charges", "method": {"name": "r²SCAN+rVV10, with Bader's analysis of the density", "program": "our DFT code", "known_error": "In our tests on ten compounds of lanthanides with 4f in the core, our DFT code's charge on the lanthanide was 0.03 to 0.08 e higher than VASP's, and no other element's differed by more."}, "notes": ["A Bader charge is not an oxidation state: in a salt it's usually smaller, and in an alloy it also counts how the atoms share the space.", "Our own script averages the atoms' charges, and gives any maximum of the density on a bond between two like atoms of a non-metal or metalloid to those atoms.", "The remaining notes are on the crystal's structure and ground state.", "Nd is calculated as trivalent, with its 4f electrons held in the core, so their moment and levels are left out. Its PAW file is pslibrary's, regenerated with an added f projector that was set by agreement with VASP.", "The gap in r²SCAN+rVV10 is usually too narrow, but the 4f levels that are left out, above all Pr's and Tb's, can really lie inside a wide gap, and make the real one narrower still."], "structure": {"cell": {"a": 4.206, "c": 24.178}, "sites": [["Cs", "3a", 0, 0, 0], ["Nd", "3b", 0, 0, 0.5], ["S", "6c", 0, 0, 0.2296]], "relaxed_in": "r²SCAN+rVV10", "starting_structure": "a calculated one from the Materials Project"}, "values": {"mean_charges_e": {"Cs": 0.79, "Nd": 1.97, "S": -1.38}, "mean_basin_volumes_Å3": {"Cs": 36.5, "Nd": 19.4, "S": 33.8}}, "ground_state": {"method": "r²SCAN+rVV10", "program": "our DFT code", "energy_above_hull_meV_per_atom": 0, "magnetic_order_without_4f_moments": "none"}, "run_times": {"this_property": ["Our DFT code, r²SCAN+rVV10 single point with Bader charges (4 atoms, 392 k-points): 8 s on 4 vCPUs (AMD EPYC)."]}}